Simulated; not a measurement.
{"subject": "A step of wet etching: the Si–O bond of SiF₃–OSiH₃, attacked in water by H₃O⁺ (hydrolysis), with no further water molecules", "context": "The cluster is a free molecule that stands for one site of SiO₂, with no lattice to hold it. The etchant is met in acid baths. Clusters and etchants are crossed systematically, so this needn't be a workable etch, and one step's rate isn't a film's etch rate.", "cluster_smiles": "F[Si:1](F)(F)[O:2][SiH3]", "etchant_smiles": "[OH3+:3]", "numbered_atoms": "1 is the centre, 2 leaves it, and 3 or an atom like it attacks. Protons on N, O, S and halogens are free to move, so the names are of the starting forms.", "total_charge": 1, "method": {"search": "A learned potential (OrbMol-v2), with a correction for the solvent that we fitted to DFT, searched at random for the complexes, intermediates and saddles, with protons passing directly or by way of the other molecules. It kept only paths on which the named etchant breaks the named bond, though a water may bind the centre too, and which leave the cluster's other bonds whole. So an attack by another of the molecules, on another bond or on a capping group may be faster. Most of that search ran on a quicker network that we taught to copy the potential, which then refined the lowest. All structures are closed shells, so no path by way of radicals, or of the solid's own electrons and holes, was searched.", "structures_and_vibrations": "B3LYP-D4 in PySCF, in a C-PCM continuum of water with SMD's radii (but at least 2 Å for metals), then converged the lowest candidates, followed each saddle downhill to both its ends by relaxations in short steps, and gave the vibrations, by differences of its forces. Its basis is def2-SVP on H to F, and def2-TZVP on heavier atoms without the main groups' f functions, with diffuse functions on N, chalcogens and halogens. Every structure, vibration and energy here is from DFT or beyond. ", "energies": "Final energies are single points by PySCF, in the def2-TZVPD basis with density fitting, in SMD's continuum of water at 25 °C, with SMD18's radii for Br and I and at least 2 Å for each metal. Elements past Kr have def2's scalar-relativistic core potentials, and there is no other relativity, no spin–orbit coupling and no counterpoise correction. The second continuum is C-PCM, with 1.2 times the van der Waals radii (1.32 Å for H, and at least 2.4 Å for metals) and no surface tensions. The values in a vacuum are on the same structures. There most ions with two or more negative charges don't bind their last electrons, which only the basis holds in. CCSD(T) is a composite estimate of its basis limit in a vacuum, with ωB97M-V's solvation energy added: Hartree–Fock in quadruple zeta, MP2's correlation extrapolated from triple and quadruple zeta (both by PySCF), and Psi4's DLPNO-CCSD(T) less its local MP2 in triple zeta, with its normal cut-offs, but for a tight one on pairs and looser ones on triples. The bases are jun-cc-pV(n+d)Z for H, B to F and Al to Cl, cc-pwCVnZ for the d block, and aug-cc-pwCVnZ less its highest diffuse shell for the heavier p block, with core potentials from Cu on. The d block's outer cores and the heavier p block's d shells are correlated, and other cores are frozen. On 14 small reactions of ours, the local approximation was 0.014 eV (0.6% of their mean size) from canonical CCSD(T) on average, and at most 0.04 eV (3%), and bound every complex a little too weakly.", "charges_and_bond_orders": "Charges, Wiberg's bond orders (both in intrinsic atomic orbitals) and frontier levels are ωB97M-V's in SMD. Atoms are numbered by their lines in that point's own structure, and angles are in degrees.", "free_energies": "A free energy adds to each method's energy the zero-point and thermal terms of a rigid rotor and harmonic oscillator, with Grimme's free-rotor entropy for soft modes, at 1 mol/L. Each state is the lowest arrangement that was found for it, with no symmetry number or entropy of conformers, so values are for one bond. Changes of conformer and of hydrogen bonds, the moves of protons away from an intermediate's centre or within the reactants' and products' complexes, and a metal's uptake of water are all taken to be fast.", "barriers_and_rates": "The barrier is the largest rise in free energy along the path, from the separate reactants, their complex, or any intermediate that is reached before that rise's top. B3LYP-D4, with estimated thermal terms, judges which minima off the path are so reached. But where such a minimum seemed deep enough to raise the barrier, and its way in lay within about 30 kJ/mol of that top, ωB97M-V at 25 °C settles it for all methods. Every method's barrier is along the path that is lowest by ωB97M-V, which needn't be its own lowest. Rates are Eyring's, with no tunnelling or recrossing. The continuum is that of pure water at 25 °C at every temperature, which is a rough stand-in for a hot or concentrated bath, and its own entropy is counted in the energy. Bringing molecules together costs a gas's entropy here, so a barrier from the separate reactants probably grows too fast with temperature, by roughly 15 kJ/mol in 100 K, and these rates give no reliable activation energy."}, "known_errors": "These calculations missed their check against measurements, in every method. On 31 measured rates of molecules in water, ωB97M-V's barriers are 13 kJ/mol (17%) off on average, which is over a hundredfold in rate. It orders 49 of 53 clearly different pairs of molecules' rates rightly, but its differences are about as far off as the measured ones are large. Against 19 etch rates of Si, Ge and their compounds, each taken as one site's barrier, it's 27 kJ/mol (30%) off, and orders only 16 of 21 clear pairs rightly, so it doesn't predict selectivities. Its 22 activation energies are 30 kJ/mol (51%) too low on average. No molecule tested an oxidation, fluoride's attack on Si, or any bond of Si or Ge but Si–O, and nothing tested HfO₂, ZrO₂, a low-k film or any III–V compound but AlN. For Si–O bonds, ωB97M-V's barriers are 13 kJ/mol (19%) too high on average for four methylsiloxanes with H₃O⁺ and OH⁻, but 30 (30%) too low against six etch rates of silica. The continuum alone hydrates a small ion too weakly, so with few waters the separate reactants lie too high, by tens of kJ/mol where there are none, and the levels above them are too low. The barrier can still be much higher, with so little water to carry a proton or hydrate the group that leaves. Water's own path also runs in such a bath, so a barrier above water's doesn't mean that this etchant slows the step. In our own tests, three new searches in place of the one, with an earlier and less thorough way of following them up, moved 102 barriers by 4 kJ/mol (6%) on average, 13 of them by over 10, and by at most 26. Converging and vibrating the structures again in a triple-zeta basis on every atom moved 21 smaller cases' barriers by 1.2 kJ/mol (1.4%) on average, and by at most 4. The forces leave out the grid's response. Adding it, on a finer grid, moved 34 structures' free energies by 0.3 kJ/mol on average (0.4% of a typical barrier), and by at most 3.", "separate_reactants": {"about": "The zero of every level is the cluster alone at 1 mol/L, and the etchant together with its waters at 1 mol/L, each in the continuum.", "cluster": {"centre": "Si2", "centre's_charge": 2.16, "centre's_neighbours": [{"atoms": "Si2–O5", "group": "O(Si), which leaves", "length_ang": 1.569, "bond_order": 0.81, "charge": -1.02, "hydrogen_bonds_accepted": 0}, {"atoms": "Si2–F1", "group": "F", "length_ang": 1.585, "bond_order": 0.66, "charge": -0.57, "hydrogen_bonds_accepted": 0, "angle_from_the_leaving_atom": 112}, {"atoms": "Si2–F3", "group": "F", "length_ang": 1.586, "bond_order": 0.66, "charge": -0.57, "hydrogen_bonds_accepted": 0, "angle_from_the_leaving_atom": 112}, {"atoms": "Si2–F4", "group": "F", "length_ang": 1.586, "bond_order": 0.66, "charge": -0.57, "hydrogen_bonds_accepted": 0, "angle_from_the_leaving_atom": 112}], "highest_filled_eV": -11.712, "lowest_empty_eV": 0.612}, "etchant_with_its_waters": {"molecules": "H₃O⁺", "highest_filled_eV": -15.674}}, "mechanism": "associative: the centre takes a new group, and the bond breaks afterwards", "lowest_path_found": [{"point": "the reactants' complex", "molecules": "Si₂H₃OF₃ + H₃O⁺", "free_energy_at_25_C_kJ_per_mol": {"ωB97M-V": 30.2, "PBE0-D3(BJ)": 27.0, "r²SCAN-D4": 29.5, "LC-ωPBE-D3(BJ)": 30.2, "CCSD(T)": 31.2, "ωB97M-V in C-PCM": 31.9}, "energy_without_thermal_terms_by_ωB97M-V_kJ_per_mol": -8.4, "centre": "Si2", "centre's_charge": 2.16, "centre's_neighbours": [{"atoms": "Si2–O5", "group": "O(Si), which leaves", "length_ang": 1.568, "bond_order": 0.82, "charge": -1.02, "hydrogen_bonds_accepted": 0}, {"atoms": "Si2–F1", "group": "F", "length_ang": 1.581, "bond_order": 0.67, "charge": -0.56, "hydrogen_bonds_accepted": 0, "angle_from_the_leaving_atom": 113}, {"atoms": "Si2–F3", "group": "F", "length_ang": 1.581, "bond_order": 0.67, "charge": -0.56, "hydrogen_bonds_accepted": 0, "angle_from_the_leaving_atom": 113}, {"atoms": "Si2–F4", "group": "F", "length_ang": 1.601, "bond_order": 0.62, "charge": -0.55, "hydrogen_bonds_accepted": 1, "angle_from_the_leaving_atom": 111}], "imaginary_modes_counted_as_real_per_cm": ["144i"]}, {"point": "saddle 1", "what": "Between the two ends of its descents, Si2–O7 forms and H13 moves from O7 to O5.", "unstable_mode_per_cm": "157i", "that_mode_mostly_changes": ["O7–H13", "Si2–O7"], "free_energy_at_25_C_kJ_per_mol": {"ωB97M-V": 109.9, "PBE0-D3(BJ)": 110.7, "r²SCAN-D4": 111.0, "LC-ωPBE-D3(BJ)": 113.3, "CCSD(T)": 115.1, "ωB97M-V in C-PCM": 91.8}, "energy_without_thermal_terms_by_ωB97M-V_kJ_per_mol": 69.2, "centre": "Si2", "centre's_charge": 2.15, "centre's_neighbours": [{"atoms": "Si2–O5", "group": "OH(Si), which leaves", "length_ang": 1.689, "bond_order": 0.59, "charge": -0.82, "hydrogen_bonds_accepted": 0}, {"atoms": "Si2–F1", "group": "F", "length_ang": 1.568, "bond_order": 0.7, "charge": -0.54, "hydrogen_bonds_accepted": 0, "angle_from_the_leaving_atom": 115}, {"atoms": "Si2–F3", "group": "F", "length_ang": 1.568, "bond_order": 0.7, "charge": -0.54, "hydrogen_bonds_accepted": 0, "angle_from_the_leaving_atom": 115}, {"atoms": "Si2–F4", "group": "F", "length_ang": 1.584, "bond_order": 0.66, "charge": -0.56, "hydrogen_bonds_accepted": 0, "angle_from_the_leaving_atom": 99}, {"atoms": "Si2–O7", "group": "OH₂", "length_ang": 2.452, "bond_order": 0.15, "charge": -0.72, "hydrogen_bonds_accepted": 0, "angle_from_the_leaving_atom": 68}], "other_changing_bonds": [{"atoms": "O7–H13", "length_ang": 1.684, "bond_order": 0.11}]}, {"point": "intermediate 1", "what": "an adduct", "molecules": "Si₂H₆O₂F₃⁺", "free_energy_at_25_C_kJ_per_mol": {"ωB97M-V": 68.4, "PBE0-D3(BJ)": 70.5, "r²SCAN-D4": 69.3, "LC-ωPBE-D3(BJ)": 69.3, "CCSD(T)": 73.2, "ωB97M-V in C-PCM": 55.4}, "energy_without_thermal_terms_by_ωB97M-V_kJ_per_mol": 21.4, "centre": "Si2", "centre's_charge": 2.1, "centre's_neighbours": [{"atoms": "Si2–O5", "group": "OH(Si), which leaves", "length_ang": 1.825, "bond_order": 0.46, "charge": -0.8, "hydrogen_bonds_accepted": 0}, {"atoms": "Si2–F1", "group": "F", "length_ang": 1.59, "bond_order": 0.65, "charge": -0.57, "hydrogen_bonds_accepted": 0, "angle_from_the_leaving_atom": 91}, {"atoms": "Si2–F3", "group": "F", "length_ang": 1.597, "bond_order": 0.63, "charge": -0.56, "hydrogen_bonds_accepted": 0, "angle_from_the_leaving_atom": 88}, {"atoms": "Si2–F4", "group": "F", "length_ang": 1.591, "bond_order": 0.65, "charge": -0.57, "hydrogen_bonds_accepted": 0, "angle_from_the_leaving_atom": 91}, {"atoms": "Si2–O7", "group": "OH₂", "length_ang": 1.837, "bond_order": 0.45, "charge": -0.66, "hydrogen_bonds_accepted": 0, "angle_from_the_leaving_atom": 180}]}, {"point": "saddle 2", "what": "Between the two ends of its descents, Si2–O5 breaks and H11 moves from O7 to O5.", "unstable_mode_per_cm": "134i", "that_mode_mostly_changes": ["O5–H11", "Si2–O5"], "free_energy_at_25_C_kJ_per_mol": {"ωB97M-V": 109.1, "PBE0-D3(BJ)": 109.9, "r²SCAN-D4": 107.5, "LC-ωPBE-D3(BJ)": 112.6, "CCSD(T)": 113.9, "ωB97M-V in C-PCM": 99.5}, "energy_without_thermal_terms_by_ωB97M-V_kJ_per_mol": 70.8, "centre": "Si2", "centre's_charge": 2.18, "centre's_neighbours": [{"atoms": "Si2–O5", "group": "OH(Si), which leaves", "length_ang": 2.613, "bond_order": 0.1, "charge": -0.87, "hydrogen_bonds_accepted": 0}, {"atoms": "Si2–F1", "group": "F", "length_ang": 1.563, "bond_order": 0.7, "charge": -0.54, "hydrogen_bonds_accepted": 0, "angle_from_the_leaving_atom": 79}, {"atoms": "Si2–F3", "group": "F", "length_ang": 1.571, "bond_order": 0.69, "charge": -0.55, "hydrogen_bonds_accepted": 0, "angle_from_the_leaving_atom": 167}, {"atoms": "Si2–F4", "group": "F", "length_ang": 1.565, "bond_order": 0.7, "charge": -0.54, "hydrogen_bonds_accepted": 0, "angle_from_the_leaving_atom": 78}, {"atoms": "Si2–O7", "group": "OH₂", "length_ang": 1.689, "bond_order": 0.57, "charge": -0.67, "hydrogen_bonds_accepted": 0, "angle_from_the_leaving_atom": 66}], "other_changing_bonds": [{"atoms": "O5–H11", "length_ang": 1.823, "bond_order": 0.07}]}, {"point": "the products' complex", "molecules": "SiHOF₃ + SiH₅O⁺", "free_energy_at_25_C_kJ_per_mol": {"ωB97M-V": 52.7, "PBE0-D3(BJ)": 47.8, "r²SCAN-D4": 51.6, "LC-ωPBE-D3(BJ)": 51.7, "CCSD(T)": 54.9, "ωB97M-V in C-PCM": 40.0}, "energy_without_thermal_terms_by_ωB97M-V_kJ_per_mol": 19.6, "centre": "Si2", "centre's_charge": 2.18, "centre's_neighbours": [{"atoms": "Si2–O5", "group": "OH₂(Si), which leaves", "length_ang": 3.776, "bond_order": 0, "charge": -0.68, "hydrogen_bonds_accepted": 0}, {"atoms": "Si2–F1", "group": "F", "length_ang": 1.578, "bond_order": 0.68, "charge": -0.56, "hydrogen_bonds_accepted": 0}, {"atoms": "Si2–F3", "group": "F", "length_ang": 1.576, "bond_order": 0.67, "charge": -0.56, "hydrogen_bonds_accepted": 0}, {"atoms": "Si2–F4", "group": "F", "length_ang": 1.578, "bond_order": 0.68, "charge": -0.56, "hydrogen_bonds_accepted": 0}, {"atoms": "Si2–O7", "group": "OH", "length_ang": 1.614, "bond_order": 0.75, "charge": -0.85, "hydrogen_bonds_accepted": 1}], "imaginary_modes_counted_as_real_per_cm": ["64i", "38i"]}], "barrier": {"at_25_C_kJ_per_mol": {"ωB97M-V": 109.9, "PBE0-D3(BJ)": 110.7, "r²SCAN-D4": 111.0, "LC-ωPBE-D3(BJ)": 113.3, "CCSD(T)": 115.1, "ωB97M-V in C-PCM": 99.5}, "range_over_the_methods_kJ_per_mol": 15.6, "that_range_as_percent_of_ωB97M-V's_barrier": 14, "by_ωB97M-V_it_runs": "from the separate reactants to saddle 1", "its_parts_by_ωB97M-V_kJ_per_mol": {"energy_in_a_vacuum": -72.6, "the_continuum": 141.7, "zero_point_energy": 2.7, "thermal_enthalpy": -2.3, "minus_T_times_entropy": 40.3}, "the_same_rise_by_the_structures'_B3LYP-D4_kJ_per_mol": 113.1}, "rates": [{"celsius": 25, "barrier_by_ωB97M-V_kJ_per_mol": 109.9, "log10_of_the_rate_per_second_with_1_mol_per_L_of_etchant": {"ωB97M-V": -6.5, "PBE0-D3(BJ)": -6.6, "r²SCAN-D4": -6.7, "LC-ωPBE-D3(BJ)": -7.1, "CCSD(T)": -7.4, "ωB97M-V in C-PCM": -4.6}, "log10_of_the_dilute_rate_constant_from_the_separate_reactants_by_ωB97M-V_L_per_mol_s": -6.5}, {"celsius": 80, "barrier_by_ωB97M-V_kJ_per_mol": 117.0, "log10_of_the_rate_per_second_with_1_mol_per_L_of_etchant": {"ωB97M-V": -4.4, "PBE0-D3(BJ)": -4.6, "r²SCAN-D4": -4.6, "LC-ωPBE-D3(BJ)": -4.9, "CCSD(T)": -5.2, "ωB97M-V in C-PCM": -2.9}}, {"celsius": 160, "barrier_by_ωB97M-V_kJ_per_mol": 127.1, "log10_of_the_rate_per_second_with_1_mol_per_L_of_etchant": {"ωB97M-V": -2.4, "PBE0-D3(BJ)": -2.5, "r²SCAN-D4": -2.5, "LC-ωPBE-D3(BJ)": -2.8, "CCSD(T)": -3.0, "ωB97M-V in C-PCM": -1.1}}], "net_reaction": {"about": "That bond's reaction with the neutral reagent, between separate molecules in the continuum with no explicit water, each at 1 mol/L but for water, which is pure. Against eight measured equilibria, ωB97M-V's net reactions are 28 kJ/mol (109%) too favourable for the four in which HF replaces a borate's OH, and 6 (47%) off on average for the rest.", "smiles": "F[Si](F)(F)O[SiH3] + O >> O[SiH3] + O[Si](F)(F)F", "free_energy_at_25_C_kJ_per_mol": {"ωB97M-V": 1.5, "PBE0-D3(BJ)": 1.7, "r²SCAN-D4": 0.1, "LC-ωPBE-D3(BJ)": 3.7, "CCSD(T)": 4.0, "ωB97M-V in C-PCM": 2.2}, "energy_without_thermal_terms_by_ωB97M-V_kJ_per_mol": 16.2}, "starts_in_the_search": 16151, "doubts": ["Some of these results are doubtful; see the notes after them."], "series": ["Si–OSiH₃, with OH or F on the centre, in which what changes is the number of F groups on the centre", "Si–OSiH₃, with F or OSiH₃ on the centre, in which what changes is the number of OSiH₃ groups on the centre", "SiF₃ bound to another Si through O, in which what changes is the group that leaves", "Si–OSiH₃, with F or CH₃ on the centre, in which what changes is the number of CH₃ groups on the centre", "SiF₃ bound to SiH₃ through a bridge, in which what changes is the bridge", "SiF₃–OSiH₃ with each etchant"], "structures_ang": {"the separate cluster": ["F -0.840 -1.371 2.127", "Si -1.008 -0.107 1.184", "F -0.867 1.173 2.108", "F -2.503 -0.129 0.655", "O 0.038 -0.112 0.014", "Si 1.081 0.096 -1.262", "H 1.416 1.532 -1.351", "H 0.395 -0.367 -2.486", "H 2.287 -0.714 -0.989"], "the reactants' complex": ["F -0.134 2.001 2.341", "Si 0.468 0.705 1.666", "F 1.471 0.059 2.703", "F 1.362 1.215 0.441", "O -0.637 -0.299 1.187", "Si -1.634 -1.253 0.250", "O 1.428 0.416 -2.206", "H -3.006 -0.723 0.375", "H -1.540 -2.634 0.766", "H -1.152 -1.168 -1.147", "H 0.702 -0.242 -2.281", "H 1.439 0.763 -1.279", "H 1.232 1.160 -2.817"], "saddle 1": ["F -1.869 -0.920 1.186", "Si -1.297 0.144 0.187", "F -1.645 1.635 0.529", "F -2.004 -0.151 -1.199", "O 0.307 -0.114 -0.277", "Si 1.071 -0.534 -1.854", "O 0.252 0.484 2.058", "H 0.525 -1.862 -2.170", "H 2.494 -0.508 -1.492", "H 0.627 0.540 -2.753", "H 0.414 1.377 2.409", "H 0.259 -0.122 2.818", "H 0.866 0.030 0.557"], "intermediate 1": ["F 0.575 -1.899 -0.483", "Si -0.304 -0.580 -0.616", "F 0.392 0.803 -1.008", "F -1.877 -0.624 -0.388", "O -0.013 -0.163 1.137", "Si 0.692 1.291 1.835", "O -0.594 -1.008 -2.379", "H 0.604 1.019 3.279", "H 2.071 1.360 1.328", "H -0.157 2.406 1.387", "H -1.237 -0.502 -2.914", "H 0.150 -1.263 -2.959", "H -0.301 -0.841 1.783"], "saddle 2": ["F 1.783 -1.564 0.305", "Si 1.190 -0.874 -0.966", "F 2.110 -1.231 -2.189", "F -0.269 -1.322 -1.316", "O -0.201 0.260 0.933", "Si -1.893 0.264 1.015", "O 1.349 0.806 -0.910", "H -2.309 1.168 2.109", "H -2.378 -1.112 1.261", "H -2.328 0.759 -0.305", "H 0.826 1.263 -0.191", "H 0.279 0.185 1.777", "H 1.843 1.396 -1.524"], "the products' complex": ["F -3.424 -0.803 1.276", "Si -1.943 -1.230 0.939", "F -1.880 -1.713 -0.560", "F -1.573 -2.438 1.884", "O 0.530 1.041 -0.788", "Si 2.207 0.619 -1.098", "O -0.901 -0.004 1.072", "H 3.036 1.562 -0.327", "H 2.261 -0.765 -0.604", "H 2.350 0.767 -2.554", "H 0.109 1.864 -1.109", "H -0.035 0.631 -0.040", "H -0.735 0.467 1.909"]}, "notes_on_the_results": {"doubts": ["For the reactants' complex: a further imaginary mode of 144i cm⁻¹ remained, though it was pushed along that mode and relaxed again."]}, "run_times": ["search by a learned potential (OrbMol-v2) plus a model of solvation (13 atoms): 791 s on 16 vCPUs (AMD EPYC).", "convergence of saddles, with the descents to their ends, by B3LYP-D4 in C-PCM water, in PySCF, 2 runs (13 atoms): 282 to 310 s each on 4 vCPUs (Intel Xeon).", "relaxation of the lowest candidates by B3LYP-D4 in C-PCM water, in PySCF, 9 runs (3 to 13 atoms): 15 to 452 s each on 4 vCPUs (AMD EPYC, Intel Xeon).", "vibrations by B3LYP-D4 in C-PCM water, in PySCF, 5 runs (13 atoms): 113 to 175 s each on 16 vCPUs (AMD EPYC, Intel Xeon).", "search by a learned potential (OrbMol-v2) plus a model of solvation, 5 runs (3 to 9 atoms): 10 to 175 s each on 4 vCPUs (AMD EPYC).", "vibrations by B3LYP-D4 in C-PCM water, in PySCF, 5 runs (3 to 9 atoms): 7 to 130 s each on 4 vCPUs (AMD EPYC, Intel Xeon).", "def2-TZVPD single points in PySCF, in four functionals in SMD water, and in ωB97M-V also in C-PCM and a vacuum, 10 runs (3 to 13 atoms): 18 to 216 s each on 4 vCPUs (AMD EPYC, Intel Xeon)."]}